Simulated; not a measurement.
{"formula": "ScCuGa", "space_group": "P-62m", "property": "relaxed structure and formation energy", "method": {"name": "r²SCAN", "program": "dft", "known_error": "On alloys and other crystals with few anions or none in our tests, it missed measured formation enthalpies by 0.05 eV per atom and volumes by 1.5% on average. Its competing phases and elements may have used any of our builds. Put on one zero, their energies agreed within 0.13 meV per atom in nine of ten, but about one magnetic run in fifty ended in another state."}, "notes": ["The hull is built from a list of measured and predicted phases of these elements, in the same method. Most of those were relaxed by a learned potential and then loosely by DFT, which in a few left the potential's cell as it was.", "In our tests the cohesive energies of 22 transition metals missed by 0.4 eV per atom on average, and a compound carries its elements' errors in proportion.", "The states at the Fermi level are averaged over about 0.1 eV.", "A label such as Cu1 counts that element's sites, in the structure's order.", "The formation energy is relative to hcp Sc (ferromagnetic in r²SCAN, unlike the real metal; the moments lower that metal by about 40 meV per Sc atom), fcc Cu and α-Ga."], "structure": {"cell": {"a": 6.915, "c": 3.498}, "sites": [["Sc", "3f", 0.404, 0, 0], ["Cu", "1a", 0, 0, 0], ["Cu", "2d", "1/3", "2/3", 0.5], ["Ga", "3g", 0.7383, 0, 0.5]], "relaxed_in": "r²SCAN", "before_relaxation": {"source": "a calculated one from the Open Quantum Materials Database", "space_group": "P-62m", "cell": {"a": 6.964, "c": 3.518}, "sites": [["Sc", "3f", 0.4043, 0, 0], ["Cu", "1a", 0, 0, 0], ["Cu", "2d", "1/3", "2/3", 0.5], ["Ga", "3g", 0.7372, 0, 0.5]]}}, "values": {"formation_energy_eV_per_atom": -0.533, "energy_above_hull_meV_per_atom": 28, "cohesive_energy_eV_per_atom": 4.12, "band_gap_eV": 0.0, "states_at_fermi_level_per_eV_per_atom": 0.32, "unenhanced_sommerfeld_coefficient_mJ_per_K2_per_mol_of_atoms": 0.75, "density_g_per_cm3": 6.13, "volume_Å3_per_atom": 16.09, "magnetic_order": "none", "dimensions_of_bonding": 3, "is_polar": false, "nearest_neighbours_Å": {"Cu–Ga": 2.52, "Sc–Cu": 2.74}, "neighbours": {"Sc": "5 Cu (4 at 2.74 and 1 at 2.79 Å), 6 Ga (2 at 2.90 and 4 at 3.01 Å) and 2 Sc at 3.50 Å", "Cu1": "6 Ga at 2.52 Å and 3 Sc at 2.79 Å", "Cu2": "3 Ga at 2.59 Å and 6 Sc at 2.74 Å", "Ga": "4 Cu (2 at 2.52 and 2 at 2.59 Å) and 6 Sc (2 at 2.90 and 4 at 3.01 Å)"}, "shortest_distances_of_other_pairs_Å": {"Ga–Ga": 3.13, "Cu–Cu": 3.5}, "lowest_mixture_of_other_formulas": [{"formula": "Sc3Cu2Ga3", "space_group": "Cmcm", "share_of_atoms": 0.533, "formation_energy_eV_per_atom": -0.574, "structure_is_from": "Alexandria"}, {"formula": "Sc2CuGa3", "space_group": "P3m1", "share_of_atoms": 0.267, "formation_energy_eV_per_atom": -0.629, "structure_is_by_analogy": true}, {"formula": "Sc2Cu7", "space_group": "C2/m", "share_of_atoms": 0.2, "formation_energy_eV_per_atom": -0.219, "structure_is_from": "our own calculations"}], "energy_above_that_mixture_meV_per_atom": -16}, "notes_on_the_results": {"notes": ["DFT reaches this structure both by itself and after a learned potential has taken the relaxation's first steps. No distortion of lower symmetry was looked for, except any that an order of spins or orbitals brings, so the crystal may be unstable against one.", "The crystal lies 28 meV per atom above another structure of this formula, one from Alexandria in space group Imm2. That structure has a formation energy of −0.561 eV per atom and 16.4 Å³ per atom, and is listed with 18 atoms in its primitive cell. On its own mesh of k-points, that structure's gap is zero in r²SCAN.", "No lower state came from starting with parallel spins."]}, "run_times": {"relaxation_and_ground_state": ["The learned potential PET-MAD, first guess at the structure, which DFT may not use (9 atoms): 12 s on 4 vCPUs (AMD EPYC).", "r²SCAN single point, 6 runs (9 atoms): from 13 s (250 k-points, light settings) to 26 s (686 k-points) on 4 vCPUs (Intel Xeon), summing to 1.9 min.", "r²SCAN relaxation, 4 runs (9 atoms): from 24 s (297 k-points, 6 steps) to 51 s (360 k-points, 8 steps) on 4 vCPUs (Intel Xeon), summing to 2.5 min.", "r²SCAN relaxation (9 atoms, 686 k-points, 5 steps): 18 s on 16 vCPUs (Intel Xeon).", "r²SCAN single point with band energies (9 atoms, 396 k-points, bands at 158 k-points): 17 s on 16 vCPUs (Intel Xeon).", "Together these used 28 vCPU-minutes."]}}